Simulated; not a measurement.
{"formula": "Tl2MnV2Te6", "space_group": "C2/m", "property": "band gap", "method": {"name": "HSE06, without phonons or spin–orbit coupling", "program": "dft", "known_error": "In our tests HSE06 left no gap in two magnets that are measured to have one of about 1 eV or more."}, "notes": ["The calculation keeps the crystal's symmetry, so it could miss a gap that needs orbitals or charges to order, or atoms to pair.", "The remaining notes are on the crystal's structure and ground state.", "r²SCAN+rVV10 can give a metal moments that are too large, or that the real one lacks, and can choose the wrong order."], "values": {"band_gap_eV": 0.0}, "structure": {"cell": {"a": 6.964, "b": 11.782, "c": 8.213, "beta": 104.95}, "sites": [["Tl", "4g", 0, 0.1844, 0], ["Mn", "2c", 0, 0, 0.5], ["V", "4h", 0, 0.3478, 0.5], ["Te", "4i", 0.2637, 0, 0.2928], ["Te", "8j", 0.2198, 0.1694, 0.6857]], "relaxed_in": "r²SCAN+rVV10", "starting_structure": "a calculated one from the Alexandria database"}, "ground_state": {"method": "r²SCAN+rVV10", "program": "dft", "energy_above_hull_meV_per_atom": 63, "band_gap_eV": 0.0, "band_gap_with_spin_orbit_eV": 0.0, "magnetic_order": "ferromagnetic"}, "notes_on_the_results": {"notes": ["Neither spin has a gap at the Fermi level in HSE06."]}, "run_times": {"this_property": ["HSE06 single point with band energies (11 atoms, 48 k-points, bands at 11 k-points, spin-polarised): 64 s on 16 vCPUs (AMD EPYC).", "HSE06 single point with band energies (11 atoms, 48 k-points, bands at 11 k-points, spin-polarised): 1.7 min on 32 vCPUs (Intel Xeon).", "PBEsol+U single point, 6 runs (11 atoms, 12 k-points, spin-polarised): 7 to 19 s each on 4 vCPUs, summing to 61 s.", "PBEsol+U search for the lowest filling of the orbitals (11 atoms, 12 k-points, spin-polarised, light settings): 59 s on 4 vCPUs (Intel Xeon).", "Together these used 79 vCPU-minutes."]}}